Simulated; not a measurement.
{"formula": "Mg2Ga2Al", "space_group": "P4/mbm", "property": "electric field gradients and quadrupole couplings", "method": {"name": "r²SCAN", "program": "dft", "known_error": "In our tests on 74 crystals, 83 quadrupole couplings of various elements lay typically 10% from the measured ones, and within 25% four times in five, though small ones can be far off."}, "notes": ["The gradients are for atoms at rest. Vzz is the tensor's principal value of largest size. A coupling is the size of eQVzz/h, for the isotope's tabulated quadrupole moment Q (Stone, IAEA, INDC(NDS)-0833, 2021)."], "caution": "Some of these results are doubtful; see the notes after them.", "structure": {"cell": {"a": 6.722, "c": 4.18}, "sites": [["Mg", "4g", 0.1716, 0.6716, 0], ["Ga", "4h", 0.367, 0.867, 0.5], ["Al", "2b", 0, 0, 0.5]], "relaxed_in": "r²SCAN", "starting_structure": "a calculated one from the Alexandria database"}, "values": {"sites": {"Mg": {"Vzz_1e21_V_per_m2": 0.64, "asymmetry": 0.08, "isotope": "25Mg", "quadrupole_coupling_size_MHz": 3.08, "highest_NQR_line_MHz": 0.924}, "Ga": {"Vzz_1e21_V_per_m2": null}, "Al": {"Vzz_1e21_V_per_m2": 2.1, "asymmetry": 0.0, "Vzz_axis": "along c", "isotope": "27Al", "quadrupole_coupling_size_MHz": 7.46, "highest_NQR_line_MHz": 2.24}}}, "ground_state": {"method": "r²SCAN", "program": "dft", "energy_above_hull_meV_per_atom": 43, "magnetic_order": "none"}, "notes_on_the_results": {"notes": ["In 10²¹ V/m², Vzz comes out as +1.22 (asymmetry 0.95) at Ga. That isn't given as a value, since it changes much with the k-points.", "By Löwdin's projections, Al's p orbital along the axis of Vzz holds 0.90 electrons, and the two across it 0.80 each on average. These counts move charge from anions to cations, so they compare only between sites with like neighbours, and to about 0.03 electron. In our tests an imbalance of under 0.2 electron followed the gradient poorly.", "At Mg, a coarser mesh of k-points may change the gradient by up to a quarter, or by 0.04 × 10²¹ V/m² where it is small.", "Where the asymmetry is near 1, Vzz's sign and axis say little."]}, "run_times": {"this_property": ["r²SCAN single point with electric field gradients (10 atoms, 2,106 k-points): 12 s on 16 vCPUs (AMD EPYC).", "r²SCAN single point with electric field gradients (10 atoms, 980 k-points): 24 s on 4 vCPUs (AMD EPYC).", "r²SCAN single point (10 atoms, 448 k-points): 17 s on 4 vCPUs (AMD EPYC).", "Together these used 5.9 vCPU-minutes."]}}